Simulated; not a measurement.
{"material": "amorphous Hf₈₅Lu₉Sr₆ oxide", "nominal_atomic_percent": {"Hf": 29.36, "Lu": 3.11, "O": 65.46, "Sr": 2.07}, "how_its_cells_were_made": "The learned potential PET-MAD-S 1.6 cooled 6 melts of about 100 atoms (starting temperature 4200 to 4500 K) at 92 to 99 K/ps, with its pressure corrected to DFT's, to 45% of their starting temperature, and then to 300 K in a few ps. VASP, in r²SCAN+rVV10 without spin, then relaxed each glass's atoms and volume at 0 K. Springs kept the hot anions from pairing. So fast a quench leaves more disorder than a real glass has, and the composition may really crystallise or unmix.", "cell": "Number 6 of 6. One cell's values scatter about the glass's.", "atoms_in_the_cell": {"Hf": 29, "Lu": 2, "O": 64, "Sr": 3}, "structure": {"method": "A learned potential's quench, last relaxed in r²SCAN+rVV10 by our DFT code.", "cubic_cell_side_angstrom": 10.756, "positions_angstrom": {"Hf": [[0.37, 7.51, 5.18], [2.52, 6.39, 0.72], [3.84, 9.02, 10.08], [1.97, 4.15, 8.67], [10.39, 10.51, 3.52], [2.95, 4.23, 5.59], [8.87, 0.55, 0.73], [10.05, 7.39, 1.85], [10.18, 5.89, 9.6], [1.88, 1.51, 0.37], [5.35, 9.06, 7.27], [5.82, 7.58, 1.91], [4.41, 7.07, 4.9], [7.71, 4.24, 0.8], [7.22, 3.33, 6.9], [7.75, 8.49, 9.57], [5.1, 4.57, 9.04], [5.28, 0.35, 1.49], [2.32, 7.48, 7.65], [8.04, 5.52, 3.65], [0.51, 4.58, 2.57], [7.29, 8.92, 4.39], [6.07, 0.96, 8.91], [7.96, 6.35, 6.81], [10.47, 3.11, 5.71], [2.56, 9.29, 2.78], [7.55, 1.95, 4.0], [2.12, 1.79, 3.47], [9.64, 2.61, 9.07]], "Lu": [[4.97, 0.69, 5.06], [0.39, 9.39, 10.52]], "O": [[9.75, 4.17, 4.11], [8.7, 2.13, 5.67], [8.82, 7.13, 8.44], [1.02, 9.05, 4.07], [4.38, 5.12, 4.57], [3.7, 7.66, 3.15], [6.6, 5.72, 1.96], [3.52, 1.7, 1.66], [4.29, 7.22, 6.92], [2.17, 10.46, 10.17], [2.1, 6.47, 5.67], [6.27, 9.51, 2.65], [0.25, 3.92, 9.69], [1.39, 8.18, 1.41], [4.69, 0.2, 10.11], [7.38, 4.88, 5.47], [0.45, 1.29, 4.65], [2.17, 7.8, 9.73], [3.38, 9.25, 8.04], [0.4, 6.52, 3.35], [2.53, 2.38, 9.46], [1.3, 0.2, 2.22], [10.67, 1.05, 10.57], [3.25, 5.14, 9.97], [5.86, 3.95, 0.04], [3.47, 2.4, 4.94], [0.99, 5.98, 8.28], [4.95, 0.38, 7.24], [3.22, 0.05, 3.93], [2.57, 5.05, 2.14], [5.78, 1.48, 3.04], [10.62, 1.54, 7.72], [6.61, 5.19, 7.9], [1.41, 3.47, 6.83], [9.07, 10.0, 9.83], [3.96, 9.61, 1.34], [9.79, 7.63, 10.6], [7.14, 8.09, 6.4], [9.24, 5.35, 1.87], [6.17, 2.51, 5.46], [7.12, 0.08, 4.95], [8.47, 7.55, 3.12], [9.41, 6.55, 5.5], [3.66, 4.54, 7.49], [7.01, 10.02, 8.26], [8.55, 4.82, 9.87], [6.91, 0.59, 0.27], [5.08, 9.13, 5.24], [0.85, 8.56, 6.9], [7.43, 3.6, 2.83], [1.04, 2.74, 1.87], [5.56, 2.83, 8.25], [6.25, 7.07, 4.04], [4.35, 7.27, 0.55], [9.87, 9.56, 1.69], [8.66, 2.52, 0.27], [7.18, 8.08, 0.59], [5.6, 8.23, 9.18], [9.34, 9.39, 4.81], [1.43, 3.74, 4.26], [0.53, 5.8, 0.66], [7.88, 1.86, 8.31], [8.9, 0.96, 2.77], [9.3, 4.01, 7.34]], "Sr": [[8.98, 10.68, 6.93], [4.8, 3.87, 2.46], [2.25, 0.67, 7.7]]}}, "density": {"method": "The volume that VASP's r²SCAN+rVV10 gave after the learned potential's quench.", "known_error": "It was 4% from the measured density (root mean square) in 45 oxide glasses and dense films.", "g_per_cm3": 9.09}, "thermal_conductivity": {"method": "Calculated by the harmonic theory of Allen and Feldman, in r²SCAN+rVV10 without spin, by our plane-wave PAW DFT code. That relaxed the cell's atoms again at its volume, to 0.003 eV/Å, and found its force constants by perturbation theory, at 500 eV and Γ. They were interpolated to 4×4×4 wavevectors, with the long-ranged forces of the Born charges. A mode's diffusivity sums its couplings to the others by the heat flux, and we gave that sum's delta function a Gaussian's standard deviation of 1.1 meV, which is four spacings of the lower half of the modes. The modes have Bose–Einstein statistics, and the structure is frozen at every temperature. Anharmonicity, the long free paths of sound waves, any electrons' heat and a film's interfaces are left out.", "known_error": "It usually reads low, and it failed its check on films. For about 55 bulk oxide glasses at room temperature, it gave a median 0.8 of the measured value, and 0.65 to 1.1 for eight in ten. About a quarter of those were measured as diffusivities, which we multiplied by our own heat capacities. For 19 oxide and nitride films the median was 0.8 too, but that range was 0.5 to 1.6, and it predicted the changes between one laboratory's films no better than assuming none. In–Zn and In–Ga–Zn oxides read 0.45 to 0.75, and no oxide of Hf or Zr could be checked. Other temperatures are nearly unchecked, and the cold values can be much lower still, as Si₃N₄'s was at 100 K.", "at_300_k_w_per_m_k": 0.842, "along_x_y_and_z_at_300_k_w_per_m_k": [0.865, 0.82, 0.842], "by_temperature_w_per_m_k": {"100 K": 0.43, "150 K": 0.582, "200 K": 0.697, "250 K": 0.782, "300 K": 0.842, "400 K": 0.918, "500 K": 0.961, "600 K": 0.986}}, "dielectric_response": {"method": "Perturbation theory in r²SCAN+rVV10 by our DFT code, on a shifted 2×2×2 mesh, with the ions' part from the harmonic modes at Γ. One soft mode can dominate that part in a cell.", "known_error": "These weren't themselves checked against measurements. In 356 oxide cells both constants were a median 2% above those of a method in VASP, whose static constant erred by about 25% against measured oxides. That one was 1.6 to 1.8 times too high for five of nine films with much La or Zr, and only 0.4 to 0.6 of the four highest measured constants, those of Nb₂O₅, SrTa₂O₆, LaLuO₃ and a bismuth borate.", "electronic_dielectric_constant": 4.25, "static_dielectric_constant": 21.4, "mean_born_charges_e": {"Hf": 4.95, "Lu": 3.78, "O": -2.49, "Sr": 2.66}}, "run_times": ["r²SCAN+rVV10 relaxation, perturbation theory with a field and Allen–Feldman sums in our DFT code (98 atoms): 876 s on 16 vCPUs (AMD EPYC)."]}